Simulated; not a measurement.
{"formula": "YbCr4Al8", "space_group": "I4/mmm", "property": "magnetic ground state among collinear orders", "method": {"name": "r²SCAN", "program": "dft", "known_error": "On metals of V to Ni other than oxides and halides in our tests, it told rightly whether a magnet has a net moment or is an antiferromagnet in 82 of 96, made strong magnets' net moments 14% too large on average, and gave moments to 13 of 22 that have no magnetic order."}, "notes": ["The moments are spins alone, and a site's is that within a sphere whose radius is about 0.4 of its atom's shortest bond.", "The values with spin–orbit coupling rest on a further run, with no atom moved and the spins started along c. All the others leave it out.", "r²SCAN binds trivalent Yb too weakly, by about 0.6 eV for each Yb atom beyond its usual error, and divalent YbCl₂ by 0.4, in our tests against measurement. It also puts Yb's filled 4f levels too high, which narrows the gap of a compound of divalent Yb or closes it. r²SCAN puts the magnetic metals Cr, Fe and Co too low in energy beside many of their compounds, so one that has been made can seem unstable, most of all where that element is among its competing phases.", "r²SCAN can give a metal moments that are too large, or that the real one lacks, and can choose the wrong order."], "caution": "Some of these results are doubtful; see the notes after them.", "values": {"magnetic_order": "antiferromagnetic", "kind_of_order_is_decided_in_this_method": true, "net_moment_μB_per_formula_unit": 0.0, "site_moments_μB": {"Cr": [2.95, -2.95]}, "with_spin_orbit": {"sizes_of_spin_moments_μB": {"Cr": 2.93}}, "without_it_on_the_same_k_points": {"sizes_of_spin_moments_μB": {"Cr": 2.94}}, "list_of_orders": [{"order": "the ground state's order (spins opposed in all of the Cr–Cr pairs at 2.60 Å and none at 4.51 Å)", "energy_meV_per_magnetic_atom": -498}, {"order": "spins opposed in all of the Cr–Cr pairs at 2.60 Å and half at 4.51 Å", "energy_meV_per_magnetic_atom": -290}, {"order": "spins opposed in all of the Cr–Cr pairs at 2.60 Å and all at 4.51 Å", "energy_meV_per_magnetic_atom": -180}, {"order": "spins opposed in half of the Cr–Cr pairs at 2.60 Å and half at 4.51 Å", "energy_meV_per_magnetic_atom": -144}, {"order": "parallel spins", "energy_meV_per_magnetic_atom": 0}]}, "structure": {"cell": {"a": 9.015, "c": 5.206}, "sites": [["Yb", "2a", 0, 0, 0], ["Cr", "8f", 0.25, 0.25, 0.25], ["Al", "8i", 0.3467, 0, 0], ["Al", "8j", 0.2749, 0.5, 0]], "relaxed_in": "r²SCAN", "starting_structure": "a calculated one from the Materials Project"}, "ground_state": {"method": "r²SCAN", "program": "dft", "energy_above_hull_meV_per_atom": 5}, "notes_on_the_results": {"notes": ["By their coarse meshes of k-points, the list's energies can be several meV off.", "Spins are opposed in all of the Cr–Cr pairs at 2.60 Å. The spins form alternating (001) layers, 2.6 Å apart.", "This is the lowest state found from 22 collinear starts. The list's distances and energies, per Cr, are from rougher runs with fewer k-points, on one structure close to the final one. With the two compared states relaxed and with the full k-points, this state lies 419 meV per Cr below parallel spins. The list leaves out further states, from +10.1 up.", "Spin–orbit coupling takes the ground state's density of states at the Fermi level from 0.38 to 0.95 per eV per atom. So large a change may come from a sharp peak, and is then unreliable."]}}